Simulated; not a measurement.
{"formula": "YSc3Ir4", "space_group": "P4/mmm", "property": "relaxed structure and formation energy", "method": {"name": "r²SCAN", "program": "our DFT code", "known_error": "On alloys and other crystals with few anions or none in our tests, it missed measured formation enthalpies by 0.05 eV per atom and volumes by 1.5% on average. Its competing phases and elements may have used any of our builds. Put on one zero, their energies agreed within 0.13 meV per atom in nine of ten, but about one magnetic run in fifty ended in another state."}, "notes": ["A learned potential took the relaxation's first steps, and DFT finished it. No distortion of lower symmetry was looked for, except any that an order of spins or orbitals brings, so the crystal may be unstable against one.", "The values with spin–orbit coupling rest on a further run, with no atom moved. All the others leave it out. In our tests on six compounds, our DFT code and VASP differed by 0.01 eV per atom on average in the coupling's effect on the formation energy.", "The hull is built from a list of measured and predicted phases of these elements, in the same method. Most of those were relaxed by a learned potential and then loosely by DFT, which in a few left the potential's cell as it was.", "In our tests the cohesive energies of 22 transition metals missed by 0.4 eV per atom on average, and a compound carries its elements' errors in proportion.", "The states at the Fermi level are averaged over about 0.1 eV.", "A label such as Sc1 counts that element's sites, in the structure's order.", "The formation energy is relative to hcp Y (ferromagnetic in r²SCAN, unlike the real metal; the moments lower that metal by about 40 meV per Y atom), hcp Sc (ferromagnetic in r²SCAN, unlike the real metal; the moments lower that metal by about 40 meV per Sc atom) and fcc Ir.", "Our list of phases has no other structure of this formula, so none was compared."], "structure": {"cell": {"a": 4.559, "c": 6.703}, "sites": [["Y", "1a", 0, 0, 0], ["Sc", "1b", 0, 0, 0.5], ["Sc", "1c", 0.5, 0.5, 0], ["Sc", "1d", 0.5, 0.5, 0.5], ["Ir", "4i", 0, 0.5, 0.2611]], "relaxed_in": "r²SCAN", "before_relaxation": {"source": "a calculated one from the Alexandria database", "space_group": "P4/mmm", "cell": {"a": 4.519, "c": 6.927}, "sites": [["Y", "1a", 0, 0, 0], ["Sc", "1b", 0, 0, 0.5], ["Sc", "1c", 0.5, 0.5, 0], ["Sc", "1d", 0.5, 0.5, 0.5], ["Ir", "4i", 0, 0.5, 0.2616]]}}, "values": {"formation_energy_eV_per_atom": -1.018, "energy_above_hull_meV_per_atom": 39, "cohesive_energy_eV_per_atom": 6.61, "band_gap_eV": 0.0, "states_at_fermi_level_per_eV_per_atom": 0.29, "unenhanced_sommerfeld_coefficient_mJ_per_K2_per_mol_of_atoms": 0.69, "density_g_per_cm3": 11.83, "volume_Å3_per_atom": 17.42, "magnetic_order": "none", "formation_energy_with_spin_orbit_eV_per_atom": -0.997, "band_gap_with_spin_orbit_eV": 0.0, "states_at_fermi_level_with_spin_orbit_per_eV_per_atom": 0.28, "dimensions_of_bonding": 3, "is_polar": false, "nearest_neighbours_Å": {"Sc–Ir": 2.79, "Y–Ir": 2.87}, "neighbours": {"Y": "8 Ir at 2.87 Å and 6 Sc (4 at 3.22 and 2 at 3.35 Å)", "Sc1": "8 Ir at 2.79 Å, 4 Sc at 3.22 Å and 2 Y at 3.35 Å", "Sc2": "8 Ir at 2.87 Å, 4 Y at 3.22 Å and 2 Sc at 3.35 Å", "Sc3": "8 Ir at 2.79 Å and 6 Sc (4 at 3.22 and 2 at 3.35 Å)", "Ir": "6 Sc (4 at 2.79 and 2 at 2.87 Å), 2 Y at 2.87 Å and 5 Ir (1 at 3.20 and 4 at 3.22 Å)"}, "lowest_mixture_of_other_formulas": [{"formula": "ScIr", "space_group": "Pm-3m", "share_of_atoms": 0.75, "formation_energy_eV_per_atom": -1.122, "structure_is_from": "the Materials Project"}, {"formula": "Y4Ir3", "space_group": "R-3m", "share_of_atoms": 0.175, "formation_energy_eV_per_atom": -0.859, "structure_is_from": "Alexandria"}, {"formula": "YIr2", "space_group": "Fd-3m", "share_of_atoms": 0.075, "formation_energy_eV_per_atom": -0.872, "structure_is_from": "the Materials Project"}], "energy_above_that_mixture_meV_per_atom": 39}, "notes_on_the_results": {"notes": ["No lower state came from starting with parallel spins. The first, coarse run had moments, which died in the relaxation.", "It has no gap, as the valence and conduction bands overlap, by at least 0.65 eV.", "With spin–orbit coupling it has no gap, as the valence and conduction bands overlap by at least 0.51 eV. Without it there is none, as they overlap by at least 0.65 eV. The two overlaps come from different k-points, so a change in them needn't all be the coupling's."]}, "run_times": {"relaxation_and_ground_state": ["The learned potential PET-MAD, first guess at the structure, which DFT may not use (8 atoms): 12 s on 4 vCPUs (AMD EPYC).", "Our DFT code, r²SCAN single point, 5 runs (8 atoms): from 8 s (256 k-points, light settings) to 12 s (256 k-points, spin-polarised, light settings) on 4 vCPUs (AMD EPYC), summing to 55 s.", "Our DFT code, r²SCAN relaxation, 3 runs (8 atoms): from 9 s (640 k-points, 4 steps) to 17 s (256 k-points, spin-polarised, 6 steps) on 16 vCPUs, summing to 42 s.", "Our DFT code, r²SCAN single point with band energies, 3 runs (8 atoms, 288 k-points): from 9 s (bands at 17 k-points) to 14 s (bands at 157 k-points) on 4 vCPUs (AMD EPYC), summing to 34 s.", "Our DFT code, r²SCAN single point with band energies (8 atoms, 288 k-points, bands at 484 k-points): 11 s on 16 vCPUs (AMD EPYC).", "Our DFT code, r²SCAN single point with density of states (8 atoms, 245 k-points, 1,960-point k-mesh for the density of states): 12 s on 4 vCPUs (AMD EPYC).", "Our DFT code, r²SCAN+SOC single point with density of states (8 atoms, 245 k-points, 1,960-point k-mesh for the density of states): 22 s on 16 vCPUs (AMD EPYC).", "Our DFT code, r²SCAN+SOC single point with band energies (8 atoms, 245 k-points, bands at 13 k-points): 9 s on 16 vCPUs (AMD EPYC).", "Together these used 30 vCPU-minutes."]}}